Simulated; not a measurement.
{"formula": "Bi2In4S9", "space_group": "P-3c1", "property": "large polarons", "method": {"name": "r²SCAN, by Fröhlich's model and Feynman's solution of it, from the band masses, the Born charges and the vibrations at Γ", "program": "dft", "known_error": "In our tests on six simple semiconductors and halides, the electrons' coupling lay within 20% of the value that follows from measurements in five (listed by Devreese, arXiv:cond-mat/0004497) and was half of it in CuCl (whose measured phonon we took from memory), and holes, edges of d or f bands and compounds of Pb, Bi or Po weren't tested."}, "notes": ["Spin–orbit coupling is left out. Where an edge is made of the levels of Bi or In, other than s levels, it can change that carrier's mass severalfold, and the other values change with the mass.", "Masses are in electron masses, at the polar phonons' energy from each band edge, and α is the Fröhlich coupling. The model leaves out short-range forces, which can trap a carrier whatever its α.", "Here k is in the reciprocal vectors of the cell that is given.", "The remaining notes are on the crystal's structure and ground state.", "Without spin–orbit coupling, the gap in r²SCAN of a compound of Pb, Bi or Po can be far wider than the real one, as it is in PbTe and Bi₂Te₃.", "With spin–orbit coupling a gap in r²SCAN is usually too narrow, so it needn't be nearer the real one than the gap without."], "caution": "The crystal's structure or ground state is in some doubt; see the notes after the results.", "values": {"electron_frohlich_coupling": null, "electron_polaron_binding_meV": null, "electron_polaron_mass_m_e": null, "hole_frohlich_coupling": 1.64, "hole_polaron_binding_meV": 56, "hole_polaron_mass_m_e": 1.8, "mean_longitudinal_polar_phonon_meV": 34}, "structure": {"cell": {"a": 6.765, "c": 18.208}, "sites": [["Bi", "4c", 0, 0, 0.146], ["In", "4d", "1/3", "2/3", 0.0199], ["In", "4d", "1/3", "2/3", 0.3154], ["S", "6f", 0.32, 0, 0.25], ["S", "12g", 0.0343, 0.3829, 0.919]], "relaxed_in": "r²SCAN", "starting_structure": "a calculated one from the Alexandria database"}, "ground_state": {"method": "r²SCAN", "program": "dft", "energy_above_hull_meV_per_atom": 54, "magnetic_order": "none"}, "notes_on_the_results": {"notes": ["ε∞ is 9.14 and ε₀ is 26.3, and 1/ε∞ − 1/ε₀, as a mean over directions, is 0.0713. The longitudinal polar modes that screen most lie between 22 and 38 meV.", "Electrons, at a point near k = (0, 0, 0.21): the conductivity mass is 0.65, and α uses ⟨√m⟩² = 0.65. Summed over the polar modes, α is 1.18, and with a mean phonon of 34 meV the length √(ħ/2mω) is 13.2 Å. The polaron is bound by 40.3 meV, and its mass is 0.83. With the band's anisotropy, the coupling adds to the polaron's mass, to first order, as α = 1.34 would in a round band. By direction and band, the masses run from about 0.46 to 3.7 or more, so one mass stands for them only roughly. Another valley at M, 0.09 eV further from the gap, is left out. None of these numbers for the electrons counts as a value, since in some directions their band turns back short of the energy at which its mass is fitted, so that the fitted masses jump from one direction to the next.", "Holes, at a point near k = (0.16, 0.16, 0): the conductivity mass is 1.3, and α uses ⟨√m⟩² = 1.3. Summed over the polar modes, α is 1.64, and with a mean phonon of 34 meV the length √(ħ/2mω) is 9.4 Å. The polaron is bound by 56.3 meV, and its mass is 1.8. Another valley at K, 0.07 eV further from the gap, is left out.", "Each band within 0.12 eV of an edge is calculated out to 0.4 Å⁻¹ from it, and interpolated smoothly between the calculated directions. The conductivity mass is from the carriers' mean squared speed in those bands, by Boltzmann's weights. Their kT is set to two fifths of the phonons' energy, so that a parabolic band's current would be carried at that energy.", "For the coupling and the range of masses, a band is taken as a parabola in each direction, which understates α and the polaron's mass where it flattens further out. Where it doesn't reach the phonons' energy, the parabola is fitted where it comes nearest to that, and is rough. In the coupling, a split-off band counts by its Boltzmann factor at 300 K, or is left out if it's over 0.04 eV away and flat in some direction. A polaron's mass is the conductivity mass times the factor that Feynman's whole solution gives for the ellipsoid that best fits its band.", "The remaining notes are on the crystal's structure and ground state.", "Another structure of this formula, a measured one (COD 2107395) in space group P2_1/m, lies 48 meV per atom below the crystal.", "The ground state's band edges weren't searched for again with spin–orbit coupling, so its gap with that may be too wide."]}, "run_times": {"this_property": ["r²SCAN DFPT Γ-point phonons, permittivity and Born charges with their ground state (30 atoms, 36 k-points, further k-points of its own for the field's response): 2.3 min on 16 vCPUs (AMD EPYC).", "r²SCAN single point with band energies, 7 runs (30 atoms, 36 k-points): from 10 s (bands at 3 k-points) to 3.5 min (bands at 197 k-points) on 16 vCPUs (Intel Xeon), summing to 5.8 min.", "r²SCAN single point with band energies (30 atoms, 36 k-points, bands at 1 k-point): 28 s on 4 vCPUs (Intel Xeon).", "Together these used 2.2 vCPU-hours."]}}